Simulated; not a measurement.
{"formula": "CuFe2(AsO4)2(OH)2", "space_group": "P-1", "property": "relaxed structure and formation energy", "method": {"name": "r²SCAN+U (U = 2.5 eV on Fe)", "program": "dft", "known_error": "On oxides and halides with a U in our tests, it missed measured formation enthalpies by 0.03 eV per atom and volumes by 1% on average. Its competing phases and elements may have used any of our builds. Put on one zero, their energies agreed within 0.13 meV per atom in nine of ten, but about one magnetic run in fifty ended in another state."}, "notes": ["The hull is built from a list of measured and predicted phases of these elements, in the same method. Most of those were relaxed by a learned potential and then loosely by DFT, which in a few left the potential's cell as it was.", "The energies of the metals with a U, and of O₂, F₂ and Cl₂, each have a shift that is fitted to measured formation enthalpies.", "A label such as O1 counts that element's sites, in the structure's order.", "r²SCAN binds monovalent Cu in oxides too weakly against divalent Cu and the metal, by about 0.1 eV for each Cu atom in our test against measurement. So it makes Cu₂O unstable against CuO and Cu, though the real one is stable.", "Its gap is called direct or indirect in the zone of the magnetic cell, which is twice as large as the crystal's primitive cell and folds its bands.", "r²SCAN+U can choose the wrong magnetic order, or give one to a crystal that really has none."], "caution": "Some of these results are doubtful; see the notes after them.", "values": {"formation_energy_eV_per_atom": -1.412, "energy_above_hull_meV_per_atom": 0, "band_gap_eV": 1.95, "gap_is_direct": false, "least_direct_gap_eV": 1.98, "density_g_per_cm3": 4.34, "volume_Å3_per_atom": 10.97, "magnetic_order": "antiferromagnetic", "kind_of_order_is_decided_in_this_method": true, "net_moment_μB_per_formula_unit": 0.0, "dimensions_of_bonding": 3, "is_polar": false, "nearest_neighbours_Å": {"H–O": 0.97, "As–O": 1.67, "Fe–O": 1.91, "Cu–O": 1.94}, "neighbours": {"Cu": "6 O (2 at 1.94, 2 at 1.96 and 2 at 2.54 Å)", "Fe": "6 O at 1.91 to 2.16 Å [FeO₆ octahedron, uneven bonds, angles 73 to 105°]", "H": "1 O at 0.97 Å, facing 1 O at 1.99 Å (O–H···O 142°)", "As": "4 O at 1.67 to 1.72 Å [AsO₄ tetrahedron]", "O1": "1 As at 1.72 Å, 1 Cu at 1.96 Å and 1 Fe at 2.06 Å", "O2": "1 H at 0.97 Å, 1 Cu at 1.94 Å and 2 Fe at 2.07 and 2.16 Å", "O3 and O4": "1 As at 1.67 to 1.68 Å and 1 Fe at 1.91 to 1.94 Å (As–O–Fe 137 to 145°)", "O5": "1 As at 1.69 Å, 1 Fe at 2.00 Å (As–O–Fe 134°) and 1 Cu at 2.54 Å"}, "shortest_distances_of_other_pairs_Å": {"Cu–Fe": 3.03, "Fe–Fe": 3.4}, "lowest_mixture_of_other_formulas": [{"formula": "FeAsO4·2H2O", "space_group": "Pbca", "share_of_atoms": 0.353, "formation_energy_eV_per_atom": -1.339}, {"formula": "Fe4O3(AsO4)2", "space_group": "P-1", "share_of_atoms": 0.333, "formation_energy_eV_per_atom": -1.589, "structure_is_from": "the Materials Project"}, {"formula": "Cu3(AsO4)2", "space_group": "P2_1/c", "share_of_atoms": 0.255, "formation_energy_eV_per_atom": -1.168, "structure_is_from": "the Materials Project"}, {"formula": "FeAsO4", "space_group": "P2_1/c", "share_of_atoms": 0.059, "formation_energy_eV_per_atom": -1.54, "structure_is_from": "the Materials Project"}], "energy_above_that_mixture_meV_per_atom": -22}, "structure": {"cell": {"a": 5.143, "b": 5.293, "c": 7.552, "alpha": 102.77, "beta": 104.02, "gamma": 102.44}, "sites": [["Cu", "1a", 0, 0, 0], ["Fe", "2i", 0.2267, 0.5915, 0.2237], ["H", "2i", 0.2648, 0.3369, 0.8738], ["As", "2i", 0.3182, 0.794, 0.6913], ["O", "2i", 0.0314, 0.7616, 0.772], ["O", "2i", 0.1206, 0.3327, 0.9372], ["O", "2i", 0.2085, 0.7889, 0.4629], ["O", "2i", 0.4411, 0.5295, 0.715], ["O", "2i", 0.4464, 0.911, 0.1709]], "relaxed_in": "r²SCAN+U (U = 2.5 eV on Fe)", "before_relaxation": {"source": "a measured one from the Crystallography Open Database", "space_group": "P-1", "cell": {"a": 5.094, "b": 5.273, "c": 7.572, "alpha": 102.52, "beta": 104.45, "gamma": 102.07}, "sites": [["Cu", "1a", 0, 0, 0], ["Fe", "2i", 0.2234, 0.5936, 0.224], ["H", "2i", 0.222, 0.34, 0.909], ["As", "2i", 0.3175, 0.792, 0.6891], ["O", "2i", 0.0337, 0.7591, 0.7726], ["O", "2i", 0.1265, 0.3353, 0.9405], ["O", "2i", 0.2049, 0.7928, 0.4622], ["O", "2i", 0.4425, 0.5259, 0.7089], ["O", "2i", 0.4418, 0.9159, 0.1729]]}}, "measured": ["Measured at 295 K: a = 5.094 Å, b = 5.273 Å, c = 7.572 Å, α = 102.52°, β = 104.45° and γ = 102.07° (Effenberger, Acta Crystallographica C, 1995; COD 2003571). The relaxed volume is 1.0% larger. In the measured cell, the relaxed fractional coordinates put every atom but H within 0.05 Å of its measured place, and every H within 0.39 Å. A measured place of H is often rough, above all where it was found with X-rays, which hardly see H and put it too near the atom that it is bonded to."], "notes_on_the_results": {"notes": ["DFT reaches this structure both by itself and after a learned potential has taken the relaxation's first steps. No distortion of lower symmetry was looked for, except any that an order of spins or orbitals brings, so the crystal may be unstable against one.", "Through its 6 O, Cu shares edges with 4 Fe, and corners with 4 As. Through its 6 O, Fe shares edges with 2 Cu and 1 Fe, and corners with 4 As. Through its 4 O, As shares corners with 2 Cu and 4 Fe.", "The formation energy is relative to fcc Cu, Fe's fitted energy, H₂ molecules, black As (not its usual form) and O₂'s fitted energy.", "Another structure of this formula, one from the Materials Project in space group P-1 too but with its atoms arranged differently, lies 84 meV per atom above the crystal.", "The relaxed crystal is itself among the listed phases, one from our own calculations.", "Occupations of the d shells' natural orbitals, out of 1 for each spin, with U = 2.5 eV on Fe: Fe, majority 1.00 × 2, 0.99 × 3 and minority 0.23 × 2, 0.10, 0.09, 0.08.", "The crystal has moments on Cu, which has no U, and in our tests on such compounds the gap in r²SCAN+U was typically a third of HSE06's."]}, "run_times": {"relaxation_and_ground_state": ["r²SCAN+U single point, 33 runs (spin-polarised): from 6 s (17 atoms, 60 k-points, light settings) to 31 s (34 atoms, 112 k-points) on 16 vCPUs (AMD EPYC), summing to 7.4 min.", "r²SCAN+U single point (17 atoms, 60 k-points, light settings): 13 s on 4 vCPUs (AMD EPYC).", "r²SCAN+U relaxation, 3 runs (spin-polarised): from 16 s (17 atoms, 60 k-points, 7 steps) to 20 s (34 atoms, 30 k-points, 6 steps) on 16 vCPUs (AMD EPYC), summing to 54 s.", "r²SCAN+U single point with band energies, 2 runs (34 atoms, 112 k-points, spin-polarised): 40 s (bands at 52 k-points) and 48 s (bands at 114 k-points) on 16 vCPUs (AMD EPYC).", "Together these used 2.6 vCPU-hours."]}}